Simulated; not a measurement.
{"formula": "ZnMnRuO6", "space_group": "P4_2nm", "property": "Bader charges", "method": {"name": "r²SCAN+U (U = 1.7 eV on Mn), with Bader's analysis of the density", "program": "our DFT code", "known_error": "In our tests on over 100 crystals, our DFT code's and VASP's mean charges of an element differed by 0.01 e in the median, and by about 0.3 e at most, in perchlorates, where our DFT code's match a calculation with all the electrons."}, "notes": ["A Bader charge is not an oxidation state: in a salt it's usually smaller, and in an alloy it also counts how the atoms share the space.", "Our own script averages the atoms' charges, and gives any maximum of the density on a bond between two like atoms of a non-metal or metalloid to those atoms.", "The remaining notes are on the crystal's structure and ground state.", "r²SCAN+U can choose the wrong magnetic order, or give one to a crystal that really has none."], "caution": "The crystal's structure or ground state is in some doubt; see the notes after the results.", "values": {"mean_charges_e": {"Zn": 1.47, "Mn": 2.04, "Ru": 2.25, "O": -0.96}, "mean_basin_volumes_Å3": {"Zn": 8.0, "Mn": 6.7, "Ru": 9.4, "O": 11.1}}, "structure": {"cell": {"a": 4.513, "c": 8.928}, "sites": [["Zn", "2a", 0, 0, 0], ["Mn", "2a", 0, 0, 0.3342], ["Ru", "2a", 0, 0, 0.6697], ["O", "4c", 0.1863, 0.1863, 0.4986], ["O", "4c", 0.2074, 0.2074, 0.8232], ["O", "4c", 0.2037, 0.2037, 0.1744]], "relaxed_in": "r²SCAN+U (U = 1.7 eV on Mn)", "starting_structure": "a calculated one from the Alexandria database"}, "ground_state": {"method": "r²SCAN+U", "program": "our DFT code", "energy_above_hull_meV_per_atom": 73, "magnetic_order": "antiferromagnetic"}, "notes_on_the_results": {"notes": ["The remaining notes are on the crystal's structure and ground state.", "The crystal has moments on Ru, which has no U, and in our tests on such compounds so narrow a gap in r²SCAN+U was typically a seventh of HSE06's.", "The ground state leaves out spin–orbit coupling, which is strong on Ru, and can change or remove the moments, and with them the order and any gap."]}, "run_times": {"this_property": ["Our DFT code, r²SCAN+U single point with Bader charges (36 atoms, 243 k-points, spin-polarised): 2.0 min on 16 vCPUs (AMD EPYC)."]}}